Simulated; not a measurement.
{"formula": "C6H10N8O5", "space_group": "P-1", "property": "relaxed structure and formation energy", "method": {"name": "r²SCAN+rVV10", "program": "dft", "known_error": "On molecular and organic crystals with hydrogen in our tests, none with a Hubbard U, it put 14 formation energies 0.1 eV per atom below their measured enthalpies, and made volumes 5% too small, on average. Its competing phases and elements may have used any of our builds. Put on one zero, their energies agreed within 0.13 meV per atom in nine of ten, but about one magnetic run in fifty ended in another state."}, "notes": ["The hull is built from a list of measured and predicted phases of these elements, in the same method. Most of those were relaxed by a learned potential and then loosely by DFT, which in a few left the potential's cell as it was.", "The formation energy leaves out zero-point energy, which matters with so much hydrogen, and in our tests those of compounds rich in N–H bonds lay 0.06 to 0.19 eV per atom below their measured enthalpies.", "The cohesive energy is relative to free atoms, and not to free molecules.", "An organic compound can lie far above the hull and still keep, since its bonds change only over high barriers.", "The groups are judged by their atoms' distances, and leave out bonds to metals.", "A label such as C1 counts that element's sites, in the structure's order.", "The formation energy is relative to graphite, H₂ molecules, O₂ molecules and N₂ molecules.", "Our list of phases has no other structure of this formula, so none was compared.", "In a crystal of molecules, the gap in r²SCAN+rVV10 was typically 35 to 45% narrower than by G₀W₀ in our tests."], "structure": {"cell": {"a": 6.339, "b": 6.928, "c": 11.987, "alpha": 94.15, "beta": 105.53, "gamma": 99.66}, "sites": [["C", "2i", 0.2276, 0.0813, 0.1642], ["C", "2i", 0.2393, 0.6671, 0.4973], ["C", "2i", 0.2438, 0.5145, 0.404], ["C", "2i", 0.2437, 0.7977, 0.6693], ["C", "2i", 0.2478, 0.2904, 0.0386], ["C", "2i", 0.2524, 0.4831, 0.9918], ["H", "2i", 0.2096, 0.8545, 0.265], ["H", "2i", 0.2181, 0.0913, 0.3311], ["H", "2i", 0.2171, 0.3874, 0.2085], ["H", "2i", 0.2328, 0.0777, 0.6134], ["H", "2i", 0.2498, 0.9608, 0.8189], ["H", "2i", 0.2554, 0.8422, 0.0495], ["H", "2i", 0.257, 0.7081, 0.8289], ["H", "2i", 0.2738, 0.4953, 0.6423], ["H", "2i", 0.3159, 0.3424, 0.7892], ["H", "2i", 0.5015, 0.3308, 0.725], ["O", "2i", 0.233, 0.5721, 0.3047], ["O", "2i", 0.2447, 0.6223, 0.0623], ["O", "2i", 0.2545, 0.3456, 0.431], ["O", "2i", 0.2648, 0.4912, 0.8896], ["O", "2i", 0.3406, 0.2996, 0.7139], ["N", "2i", 0.2108, 0.0005, 0.2589], ["N", "2i", 0.2227, 0.8498, 0.485], ["N", "2i", 0.2244, 0.9298, 0.5923], ["N", "2i", 0.2252, 0.2716, 0.1479], ["N", "2i", 0.2498, 0.9933, 0.0656], ["N", "2i", 0.2524, 0.6283, 0.6093], ["N", "2i", 0.2523, 0.826, 0.7807], ["N", "2i", 0.2625, 0.1233, 0.9864]], "relaxed_in": "r²SCAN+rVV10", "before_relaxation": {"source": "a measured one from the Crystallography Open Database", "space_group": "P-1", "cell": {"a": 6.544, "b": 6.949, "c": 12.072, "alpha": 93.98, "beta": 105.01, "gamma": 99.7}, "sites": [["C", "2i", 0.228, 0.0848, 0.1632], ["C", "2i", 0.2403, 0.6681, 0.4967], ["C", "2i", 0.2434, 0.5131, 0.403], ["C", "2i", 0.2449, 0.7991, 0.6668], ["C", "2i", 0.2466, 0.2916, 0.0382], ["C", "2i", 0.2524, 0.4868, 0.9913], ["H", "2i", 0.224, 0.873, 0.272], ["H", "2i", 0.226, 0.082, 0.328], ["H", "2i", 0.228, 0.378, 0.202], ["H", "2i", 0.238, 0.066, 0.613], ["H", "2i", 0.249, 0.951, 0.815], ["H", "2i", 0.252, 0.861, 0.048], ["H", "2i", 0.266, 0.734, 0.83], ["H", "2i", 0.27, 0.508, 0.633], ["H", "2i", 0.306, 0.355, 0.78], ["H", "2i", 0.491, 0.328, 0.725], ["O", "2i", 0.2373, 0.5713, 0.3058], ["O", "2i", 0.2447, 0.6235, 0.061], ["O", "2i", 0.2506, 0.3461, 0.4314], ["O", "2i", 0.2652, 0.4943, 0.8904], ["O", "2i", 0.3407, 0.2987, 0.7151], ["N", "2i", 0.2138, 0.0035, 0.2586], ["N", "2i", 0.224, 0.8494, 0.483], ["N", "2i", 0.2264, 0.9301, 0.591], ["N", "2i", 0.227, 0.2733, 0.1475], ["N", "2i", 0.2473, 0.9956, 0.0656], ["N", "2i", 0.2517, 0.6308, 0.6074], ["N", "2i", 0.2548, 0.8291, 0.7777], ["N", "2i", 0.2591, 0.126, 0.9853]]}}, "values": {"formation_energy_eV_per_atom": -0.483, "energy_above_hull_meV_per_atom": 115, "cohesive_energy_eV_per_atom": 4.7, "band_gap_eV": 3.54, "gap_is_direct": false, "least_direct_gap_eV": 3.61, "density_g_per_cm3": 1.84, "volume_Å3_per_atom": 8.55, "magnetic_order": "none", "covalent_groups_of_non_metals_per_formula_unit": {"C3H4N4O2": 2, "H2O": 1}, "dimensions_of_bonding": 0, "is_polar": false, "nearest_neighbours_Å": {"H–O": 0.98, "H–N": 1.01, "C–O": 1.24, "C–N": 1.3}, "neighbours": {"C1 and C4": "3 N at 1.32 to 1.35 Å", "C2 and C5": "2 N at 1.30 to 1.37 Å and 1 C at 1.48 to 1.49 Å", "C3 and C6": "2 O at 1.24 to 1.27 Å (127° apart) and 1 C at 1.48 to 1.49 Å", "H1 and H2": "1 N at 1.02 Å, facing 1 O at 2.00 to 2.07 Å (N–H···O 158 to 171°)", "H3, H6, H7 and H8": "1 N at 1.03 to 1.06 Å, facing 1 O at 1.53 to 1.72 Å (N–H···O 162 to 174°)", "H4": "1 N at 1.03 Å, facing 1 O at 1.79 Å (N–H···O 151°)", "H5": "1 N at 1.01 Å, facing 1 N at 2.21 Å (N–H···N 143°)", "H9": "1 O at 0.99 Å, facing 1 O at 1.66 Å (O–H···O 158°)", "H10": "1 O at 0.98 Å, facing 1 O at 1.84 Å (O–H···O 159°)", "O1, O2, O3 and O4": "1 C at 1.24 to 1.27 Å", "O5": "2 H at 0.98 and 0.99 Å (107° apart)", "N1 and N7": "2 H at 1.01 to 1.03 Å (119 to 120° apart) and 1 C at 1.32 Å", "N2 and N8": "1 C at 1.30 Å and 1 N at 1.36 Å (C–N–N 104°)", "N3 and N5": "1 H at 1.03 to 1.06 Å, 1 C at 1.34 Å and 1 N at 1.36 Å (C–N–N 111 to 112°)", "N4 and N6": "1 H at 1.04 to 1.06 Å and 2 C at 1.35 to 1.37 Å (C–N–C 106 to 107°)"}, "lowest_mixture_of_other_formulas": [{"formula": "NH4HCO3", "space_group": "Pccn", "share_of_atoms": 0.431, "formation_energy_eV_per_atom": -0.965, "structure_is_from": "the Materials Project"}, {"formula": "NH4CH2O2N", "space_group": "Ibam", "share_of_atoms": 0.237, "formation_energy_eV_per_atom": -0.731, "structure_is_from": "the Materials Project"}, {"formula": "N2", "space_group": "P4_2/mnm", "share_of_atoms": 0.19, "formation_energy_eV_per_atom": -0.047, "structure_is_from": "the Materials Project"}, {"formula": "C", "share_of_atoms": 0.142}], "energy_above_that_mixture_meV_per_atom": 115}, "measured": ["Measured at 150 K: a = 6.544 Å, b = 6.949 Å, c = 12.072 Å, α = 93.98°, β = 105.01° and γ = 99.70° (Fernandes et al., Acta Crystallographica E, 2011; COD 2231327). The relaxed volume is 4.4% smaller. In the measured cell, the relaxed fractional coordinates put every atom but H within 0.05 Å of its measured place, and every H within 0.18 Å. A measured place of H is often rough, above all where it was found with X-rays, which hardly see H and put it too near the atom that it is bonded to.", "Measured: volume 8.95 Å³/atom (150 K, diffraction)."], "notes_on_the_results": {"notes": ["DFT reaches this structure both by itself and after a learned potential has taken the relaxation's first steps. No distortion of lower symmetry was looked for, except any that an order of spins or orbitals brings, so the crystal may be unstable against one.", "The strongest bonds, judged by their lengths, form separate C₃H₄O₂N₄ and H₂O groups, and the shortest contact between those is H–O at 1.53 Å. That joins two of one kind of part, and not parts of different kinds. Between atoms other than H it is O–N at 2.56 Å.", "The relaxed crystal is itself among the listed phases, and the Materials Project or the COD lists a sample in its space group.", "No moments survive from a start with parallel spins.", "The band gap is indirect, from the zone-boundary point k = (0.5, −0.5, 0) to the zone-boundary point k = (0, 0.5, 0). The least direct gap lies at a point near k = (0.17, −0.33, 0.22). Here k is in the reciprocal axes of the conventional cell."]}, "run_times": {"relaxation_and_ground_state": ["The learned potential PET-MAD, first guess at the structure, which DFT may not use (58 atoms): 59 s on 4 vCPUs (AMD EPYC).", "r²SCAN+rVV10 single point, 2 runs (58 atoms, 24 k-points, spin-polarised): 14 to 30 s each on 16 vCPUs.", "r²SCAN+rVV10 relaxation, 5 runs (58 atoms): from 11 s (24 k-points, 2 steps) to 35 s (24 k-points, 13 steps) on 16 vCPUs (Intel Xeon), summing to 1.9 min.", "r²SCAN+rVV10 single point with band energies, 2 runs (58 atoms, 24 k-points): 24 s (bands at 59 k-points) and 36 s (bands at 104 k-points) on 16 vCPUs (Intel Xeon).", "Together these used 62 vCPU-minutes."]}}